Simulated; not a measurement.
{"formula": "NaLa2IrO6", "space_group": "P2_1/c", "property": "band gap", "method": {"name": "HSE06, without phonons or spin–orbit coupling", "program": "dft", "known_error": "In our one test on a magnet of a 4d or 5d metal HSE06's gap was about 2 eV wider than the measured one, and in 44 magnetic insulators of 3d metals it missed by 0.7 eV on average."}, "notes": ["Whether the gap is direct is judged in the zone of the magnetic cell, which is twice as large as the crystal's primitive cell and folds its bands.", "Spin–orbit coupling, which is left out, may change this gap.", "An atomic sphere holds only a third to three quarters of a 4d or 5d ion's spin.", "The remaining notes are on the crystal's structure and ground state.", "The magnetic orders were compared without spin–orbit coupling, which is strong on Ir, and can change which is lowest.", "r²SCAN can choose the wrong magnetic order, or give one to a crystal that really has none."], "caution": "Some of these results are doubtful; see the notes after them.", "structure": {"cell": {"a": 5.586, "b": 5.924, "c": 9.691, "beta": 123.44}, "sites": [["Na", "2a", 0, 0, 0], ["La", "4e", 0.2293, 0.0663, 0.744], ["Ir", "2d", 0.5, 0, 0.5], ["O", "4e", 0.1552, 0.1763, 0.449], ["O", "4e", 0.2806, 0.7247, 0.4441], ["O", "4e", 0.3666, 0.0398, 0.2635]], "relaxed_in": "r²SCAN", "starting_structure": "a measured one from the Crystallography Open Database"}, "values": {"band_gap_eV": 1.65, "gap_type": "indirect, but nearly direct", "least_direct_gap_eV": 1.67, "band_gap_with_spin_orbit_eV": null, "sizes_of_the_largest_moments_within_atomic_spheres_μB": {"Ir": 0.9, "O": 0.18}}, "ground_state": {"method": "r²SCAN", "program": "dft", "energy_above_hull_meV_per_atom": 0, "band_gap_eV": 0.44, "band_gap_with_spin_orbit_eV": 0.46, "magnetic_order": "antiferromagnetic"}, "notes_on_the_results": {"notes": ["HSE06 can hold up moments and open a false gap in a compound of a 4d or 5d metal that is really a metal, as many ruthenates and molybdates are.", "HSE06 with spin–orbit coupling isn't set up here for magnets. The change that the coupling makes in r²SCAN would leave a gap of 1.67 eV, but what it does to this partly filled shell there needn't hold in HSE06.", "The remaining notes are on the crystal's structure and ground state.", "By the formula's charges, its Ir has four 5d electrons, and in an octahedron spin–orbit coupling usually leaves such an ion with no moment (J = 0). So the real crystal may well have no moments on Ir, and no order of them. In our tests K₂OsBr₆ and Ba₂YIrO₆ kept their moments even with the coupling, though both are really non-magnetic (Warzanowski et al., doi:10.1103/PhysRevB.108.125120, 2023; and Hammerath et al., arXiv:1707.06027, 2017)."]}, "run_times": {"this_property": ["HSE06 single point with band energies (40 atoms, 16 k-points, bands at 5 k-points, spin-polarised): 2.8 min on 32 vCPUs (AMD EPYC)."]}}